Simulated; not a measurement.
{"series": "Ions by the loss of F from BF2X, in the gas", "what_changes": "the ligand X", "about": "These values are gathered from the members' own records, and the series may have further members that aren't given here. A pair of members is compared in the methods that have both. The methods disagree on it if two put it in opposite orders, each by more than any stated margin, and it's otherwise too close to tell if one is within that margin. Signs are counted likewise. A percentage is null where the mean size is within the margin. Agreement between methods doesn't show that they're right.", "quantities": [{"quantity": "the threshold at 0 K of dissociative attachment, with the electron on what is lost, in eV", "methods_and_checks": ["A threshold is the least energy that an electron has to bring for the parts at rest, with no barrier or resonance calculated, and a negative one means that the step gives out energy. Single points in PySCF, in a triple-zeta basis with diffuse functions (quadruple zeta for CCSD(T)), on ωB97X-D3(BJ) structures, with a shared spin–orbit shift and, unless the value is vertical, zero-point energy. A member may never have been made. Each ion has the lowest form that any start reached. Other isomers weren't searched for, and may lie lower. Thresholds of attachment aren't checked against measurements."], "members": [{"member": "e⁻ + BHF2 → BHF + F⁻ (X = H)", "ωB97M-V": 4.11, "PBE0-D3(BJ)": 4.01, "r²SCAN-D4": 3.96, "B2GP-PLYP-D3(BJ)": 4.0, "CCSD(T)": 4.07}, {"member": "e⁻ + BMeF2 → BMeF + F⁻ (X = Me)", "ωB97M-V": 4.1, "PBE0-D3(BJ)": 3.99, "r²SCAN-D4": 3.94, "B2GP-PLYP-D3(BJ)": 3.99, "CCSD(T)": 4.06}, {"member": "e⁻ + BF3 → BF2 + F⁻ (X = F)", "ωB97M-V": 4.0, "PBE0-D3(BJ)": 3.89, "r²SCAN-D4": 3.84, "B2GP-PLYP-D3(BJ)": 3.89, "CCSD(T)": 3.98}, {"member": "e⁻ + BF2Cl → BFCl + F⁻ (X = Cl)", "ωB97M-V": 3.94, "PBE0-D3(BJ)": 3.81, "r²SCAN-D4": 3.76, "B2GP-PLYP-D3(BJ)": 3.81, "CCSD(T)": 3.89}, {"member": "e⁻ + BF2Br → BFBr + F⁻ (X = Br)", "ωB97M-V": 3.9, "PBE0-D3(BJ)": 3.77, "r²SCAN-D4": 3.71, "B2GP-PLYP-D3(BJ)": 3.76, "CCSD(T)": 3.83}, {"member": "e⁻ + BF2I → BFI + F⁻ (X = I)", "ωB97M-V": 3.83, "PBE0-D3(BJ)": 3.7, "r²SCAN-D4": 3.64, "B2GP-PLYP-D3(BJ)": 3.69, "CCSD(T)": 3.75}, {"member": "e⁻ + BF2(NH2) → BF(NH2) + F⁻ (X = NH2, amido)", "ωB97M-V": 4.01, "PBE0-D3(BJ)": 3.88, "r²SCAN-D4": 3.83, "B2GP-PLYP-D3(BJ)": 3.89, "CCSD(T)": 3.97}, {"member": "e⁻ + BF2(OH) → BF(OH) + F⁻ (X = OH, hydroxo)", "ωB97M-V": 3.95, "PBE0-D3(BJ)": 3.84, "r²SCAN-D4": 3.79, "B2GP-PLYP-D3(BJ)": 3.84, "CCSD(T)": 3.92}], "agreement": {"margin": 0.05, "all methods": {"on_each_member's_sign": {"agree": 8, "disagree": 0}, "on_each_pair's_order": {"agree": 21, "disagree": 0, "too_close_to_tell": 7}}, "PBE0-D3(BJ) against ωB97M-V": {"on_each_member's_sign": {"agree": 8, "disagree": 0}, "on_each_pair's_order": {"agree": 21, "disagree": 0, "too_close_to_tell": 7}, "mean_difference": -0.119, "mean_absolute_difference_as_percent_of_the_mean_size": 3.0, "mean_absolute_difference_in_changes_between_members_as_percent_of_their_mean_size": 12.1}, "r²SCAN-D4 against ωB97M-V": {"on_each_member's_sign": {"agree": 8, "disagree": 0}, "on_each_pair's_order": {"agree": 21, "disagree": 0, "too_close_to_tell": 7}, "mean_difference": -0.171, "mean_absolute_difference_as_percent_of_the_mean_size": 4.3, "mean_absolute_difference_in_changes_between_members_as_percent_of_their_mean_size": 15.8}, "B2GP-PLYP-D3(BJ) against ωB97M-V": {"on_each_member's_sign": {"agree": 8, "disagree": 0}, "on_each_pair's_order": {"agree": 21, "disagree": 0, "too_close_to_tell": 7}, "mean_difference": -0.121, "mean_absolute_difference_as_percent_of_the_mean_size": 3.0, "mean_absolute_difference_in_changes_between_members_as_percent_of_their_mean_size": 13.4}, "CCSD(T) against ωB97M-V": {"on_each_member's_sign": {"agree": 8, "disagree": 0}, "on_each_pair's_order": {"agree": 21, "disagree": 0, "too_close_to_tell": 7}, "mean_difference": -0.0462, "mean_absolute_difference_as_percent_of_the_mean_size": 1.2, "mean_absolute_difference_in_changes_between_members_as_percent_of_their_mean_size": 20.2}}}, {"quantity": "the threshold at 0 K of dissociative ionisation, in eV", "methods_and_checks": ["A threshold is the least energy that an electron has to bring for the parts at rest, with no barrier or resonance calculated, and a negative one means that the step gives out energy. Single points in PySCF, in a triple-zeta basis with diffuse functions (quadruple zeta for CCSD(T)), on ωB97X-D3(BJ) structures, with a shared spin–orbit shift and, unless the value is vertical, zero-point energy. A member may never have been made. Each ion has the lowest form that any start reached. Other isomers weren't searched for, and may lie lower. The check that follows covers only the members that are marked as within it. On 16 measured thresholds of dissociative ionisation (of halomethanes, three hydrides and three carbonyls), ωB97M-V is off by a mean of 0.25 eV (2.1%), which passes the limit of 3% that was set beforehand, as do its trends."], "members": [{"member": "e⁻ + BHF2 → BHF⁺ + F + 2 e⁻ (X = H)", "ωB97M-V": 15.27, "PBE0-D3(BJ)": 15.33, "r²SCAN-D4": 15.41, "B2GP-PLYP-D3(BJ)": 15.28, "CCSD(T)": 15.32}, {"member": "e⁻ + BMeF2 → BMeF⁺ + F + 2 e⁻ (X = Me)", "ωB97M-V": 14.21, "PBE0-D3(BJ)": 14.2, "r²SCAN-D4": 14.27, "B2GP-PLYP-D3(BJ)": 14.24, "CCSD(T)": 14.32}, {"member": "e⁻ + BF2Cl → BFCl⁺ + F + 2 e⁻ (X = Cl)", "ωB97M-V": 15.0, "PBE0-D3(BJ)": 15.01, "r²SCAN-D4": 15.07, "B2GP-PLYP-D3(BJ)": 15.01, "CCSD(T)": 15.09}, {"member": "e⁻ + BF2Br → BFBr⁺ + F + 2 e⁻ (X = Br)", "ωB97M-V": 14.81, "PBE0-D3(BJ)": 14.79, "r²SCAN-D4": 14.85, "B2GP-PLYP-D3(BJ)": 14.78, "CCSD(T)": 14.86}, {"member": "e⁻ + BF2I → BFI⁺ + F + 2 e⁻ (X = I)", "ωB97M-V": 14.49, "PBE0-D3(BJ)": 14.44, "r²SCAN-D4": 14.5, "B2GP-PLYP-D3(BJ)": 14.41, "CCSD(T)": 14.49}, {"member": "e⁻ + BF2(NH2) → BF(NH2)⁺ + F + 2 e⁻ (X = NH2, amido)", "ωB97M-V": 14.39, "PBE0-D3(BJ)": 14.39, "r²SCAN-D4": 14.46, "B2GP-PLYP-D3(BJ)": 14.42, "CCSD(T)": 14.51}, {"member": "e⁻ + BF2(OH) → BF(OH)⁺ + F + 2 e⁻ (X = OH, hydroxo)", "ωB97M-V": 14.77, "PBE0-D3(BJ)": 14.77, "r²SCAN-D4": 14.85, "B2GP-PLYP-D3(BJ)": 14.79, "CCSD(T)": 14.89}], "agreement": {"margin": 0.05, "all methods": {"on_each_member's_sign": {"agree": 7, "disagree": 0}, "on_each_pair's_order": {"agree": 19, "disagree": 0, "too_close_to_tell": 2}}, "PBE0-D3(BJ) against ωB97M-V": {"on_each_member's_sign": {"agree": 7, "disagree": 0}, "on_each_pair's_order": {"agree": 19, "disagree": 0, "too_close_to_tell": 2}, "mean_difference": -0.00143, "mean_absolute_difference_as_percent_of_the_mean_size": 0.1, "mean_absolute_difference_in_changes_between_members_as_percent_of_their_mean_size": 8.5}, "r²SCAN-D4 against ωB97M-V": {"on_each_member's_sign": {"agree": 7, "disagree": 0}, "on_each_pair's_order": {"agree": 19, "disagree": 0, "too_close_to_tell": 2}, "mean_difference": 0.0671, "mean_absolute_difference_as_percent_of_the_mean_size": 0.5, "mean_absolute_difference_in_changes_between_members_as_percent_of_their_mean_size": 10.2}, "B2GP-PLYP-D3(BJ) against ωB97M-V": {"on_each_member's_sign": {"agree": 7, "disagree": 0}, "on_each_pair's_order": {"agree": 19, "disagree": 0, "too_close_to_tell": 2}, "mean_difference": -0.00143, "mean_absolute_difference_as_percent_of_the_mean_size": 0.2, "mean_absolute_difference_in_changes_between_members_as_percent_of_their_mean_size": 9.7}, "CCSD(T) against ωB97M-V": {"on_each_member's_sign": {"agree": 7, "disagree": 0}, "on_each_pair's_order": {"agree": 19, "disagree": 0, "too_close_to_tell": 2}, "mean_difference": 0.0771, "mean_absolute_difference_as_percent_of_the_mean_size": 0.5, "mean_absolute_difference_in_changes_between_members_as_percent_of_their_mean_size": 11.9}}}, {"quantity": "the threshold at 0 K of dissociative attachment, with the electron on what remains, in eV", "methods_and_checks": ["A threshold is the least energy that an electron has to bring for the parts at rest, with no barrier or resonance calculated, and a negative one means that the step gives out energy. Single points in PySCF, in a triple-zeta basis with diffuse functions (quadruple zeta for CCSD(T)), on ωB97X-D3(BJ) structures, with a shared spin–orbit shift and, unless the value is vertical, zero-point energy. A member may never have been made. Each ion has the lowest form that any start reached. Other isomers weren't searched for, and may lie lower. Thresholds of attachment aren't checked against measurements."], "members": [{"member": "e⁻ + BHF2 → BHF⁻ + F (X = H)", "ωB97M-V": 7.06, "PBE0-D3(BJ)": 7.05, "r²SCAN-D4": 7.13, "B2GP-PLYP-D3(BJ)": 7.18, "CCSD(T)": 7.08}, {"member": "e⁻ + BMeF2 → BMeF⁻ + F (X = Me)", "ωB97M-V": 7.03, "PBE0-D3(BJ)": 7.01, "r²SCAN-D4": 7.09, "B2GP-PLYP-D3(BJ)": 7.1, "CCSD(T)": 6.99}, {"member": "e⁻ + BF2Cl → BFCl⁻ + F (X = Cl)", "ωB97M-V": 5.81, "PBE0-D3(BJ)": 5.86, "r²SCAN-D4": 5.93, "B2GP-PLYP-D3(BJ)": 5.91, "CCSD(T)": 5.81}, {"member": "e⁻ + BF2Br → BFBr⁻ + F (X = Br)", "ωB97M-V": 5.48, "PBE0-D3(BJ)": 5.55, "r²SCAN-D4": 5.62, "B2GP-PLYP-D3(BJ)": 5.57, "CCSD(T)": 5.46}, {"member": "e⁻ + BF2I → BFI⁻ + F (X = I)", "ωB97M-V": 5.05, "PBE0-D3(BJ)": 5.16, "r²SCAN-D4": 5.23, "B2GP-PLYP-D3(BJ)": 5.16, "CCSD(T)": 5.03}, {"member": "e⁻ + BF2(NH2) → BF(NH2)⁻ + F (X = NH2, amido)", "ωB97M-V": 6.86, "PBE0-D3(BJ)": 6.84, "r²SCAN-D4": 6.91, "B2GP-PLYP-D3(BJ)": 6.92, "CCSD(T)": 6.84}, {"member": "e⁻ + BF2(OH) → BF(OH)⁻ + F (X = OH, hydroxo)", "ωB97M-V": 6.43, "PBE0-D3(BJ)": 6.45, "r²SCAN-D4": 6.54, "B2GP-PLYP-D3(BJ)": 6.53, "CCSD(T)": 6.45}], "agreement": {"margin": 0.05, "all methods": {"on_each_member's_sign": {"agree": 7, "disagree": 0}, "on_each_pair's_order": {"agree": 20, "disagree": 0, "too_close_to_tell": 1}}, "PBE0-D3(BJ) against ωB97M-V": {"on_each_member's_sign": {"agree": 7, "disagree": 0}, "on_each_pair's_order": {"agree": 20, "disagree": 0, "too_close_to_tell": 1}, "mean_difference": 0.0286, "mean_absolute_difference_as_percent_of_the_mean_size": 0.7, "mean_absolute_difference_in_changes_between_members_as_percent_of_their_mean_size": 6.2}, "r²SCAN-D4 against ωB97M-V": {"on_each_member's_sign": {"agree": 7, "disagree": 0}, "on_each_pair's_order": {"agree": 20, "disagree": 0, "too_close_to_tell": 1}, "mean_difference": 0.104, "mean_absolute_difference_as_percent_of_the_mean_size": 1.7, "mean_absolute_difference_in_changes_between_members_as_percent_of_their_mean_size": 5.9}, "B2GP-PLYP-D3(BJ) against ωB97M-V": {"on_each_member's_sign": {"agree": 7, "disagree": 0}, "on_each_pair's_order": {"agree": 20, "disagree": 0, "too_close_to_tell": 1}, "mean_difference": 0.0929, "mean_absolute_difference_as_percent_of_the_mean_size": 1.5, "mean_absolute_difference_in_changes_between_members_as_percent_of_their_mean_size": 2.7}, "CCSD(T) against ωB97M-V": {"on_each_member's_sign": {"agree": 7, "disagree": 0}, "on_each_pair's_order": {"agree": 20, "disagree": 0, "too_close_to_tell": 1}, "mean_difference": -0.00857, "mean_absolute_difference_as_percent_of_the_mean_size": 0.3, "mean_absolute_difference_in_changes_between_members_as_percent_of_their_mean_size": 2.8}}}]}